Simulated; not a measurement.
{"material": "P6/mmm SrPd₅(11-21) on P6₃/mmc Ti₃Al(0001)", "family": "joints between two conductors", "design": {"substrate": "Ti3Al", "film": "SrPd5", "fit": 1}, "method": "One abrupt interface between two stoichiometric slabs in vacuum, at 0 K, with the film strained to the substrate. Indices are on the axes of each space group's standard setting. Each crystal was relaxed beforehand in r²SCAN+rVV10 in VASP. The learned potential PET-MAD ranked its faces and endings, and with D3 chose the arrangement, and but for magnetic metals and some other magnets set the film's thinning and inner displacements and each slab's far face, which DFT holds as they are. r²SCAN+rVV10 in our DFT code (PAW, 480 eV, dipole correction) relaxed up to 6 Å on each side of the interface, and the same atoms of each slab alone, for up to three pairs of endings. The values are those of the pair with the highest work of separation less the cost of its two cuts, which is the potential's less what the bare slabs gain in DFT.", "check_against_measurements": {"summary": "The works were compared with published values for 30 pairs. The 6 pairs of solid elements, whose values rest on estimated surface energies, were 0.27 J/m² off (root mean square), but the 24 of a metal on a carbide, nitride or boride, mostly measured as liquid drops and then raised by 28% (the median by which the solid metals' calculated surface energies exceed their liquids' measured surface tensions), were 1.3 J/m² too high on average, and their differences hardly beat predicting none (1.15 against 1.26 J/m²). The work functions of 41 faces, nearly all of elements, were 0.31 eV off, and 0.11 eV too low on average. Works between other compounds, and the distance, are unchecked. About a fifth of the library was added after this comparison: most of its magnets, ordered alloys and semimetals, every crystal of over 24 atoms, and those with Pr, Nd or a noble gas.", "properties": {"work of separation": {"bar": "missed, with an error in a change of 1.18 J/m², against a bar of 0.45 and 1.44 for predicting no change", "least_change_taken_as_resolved": "1.45 J/m²"}, "contact potential": {"bar": "missed, with an error in a change of 0.41 eV, against a bar of 0.30 and 0.82 for predicting no change", "least_change_taken_as_resolved": "0.45 eV"}}}, "warnings": ["Nothing tests how far the two crystals would react in time, or whether this interface could be grown. Other faces, endings or oxygen contents can give very different values."], "substrate": {"formula": "Ti3Al", "space_group": "P6_3/mmc", "lattice_lengths_A": [5.74, 5.74, 4.624], "face": "(0001)", "cells_in_the_ending": 1, "outer_planes_before_relaxing": "Ti₃Al, Ti₃Al at 2.3 Å", "on_the_relaxed_bare_face": "each element's outermost atom lies at a depth of 0.0 Å for Al and 0.1 Å for Ti", "bare_work_function_eV": 4.35}, "film": {"formula": "SrPd5", "space_group": "P6/mmm", "lattice_lengths_A": [5.387, 5.387, 4.39], "face": "(11-21)", "cells_in_the_ending": 1, "outer_planes_before_relaxing": "Pd, SrPd₄ at 1.1 Å, Pd at 2.3 Å", "on_the_relaxed_bare_face": "each element's outermost atom lies at a depth of 0.0 Å for Pd and 0.9 Å for Sr", "note": "The lattice lengths are the unstrained crystal's, and the bare levels the strained film's.", "bare_work_function_eV": 4.43}, "fit": "3 cells of SrPd₅(11-21) on 5 of Ti₃Al(0001), with [11-2-6] along [1-100], in 142.7 Å² and 208 atoms; the film is strained by +2.5% and −3.5% in the plane and +0.9% along its normal", "values": {"work_of_separation_J_per_m2": 4.22, "shortest_distance_across_A": 2.43, "contact_potential_eV": 0.08}, "standard_errors": {}, "definitions": {"work_of_separation_J_per_m2": "The energy to part the interface into two relaxed slabs, with the film still strained.", "shortest_distance_across_A": "The shortest distance between an atom of the substrate and one of the film.", "contact_potential_eV": "The film's work function less the substrate's, on the bare faces that join."}, "search": ["the learned potential PET-MAD, with D3's dispersion, relaxed 32 placings of 2 pairs of endings, and has a work of separation of 4.33 J/m² for this one", "Ti₃Al ends, before relaxing and in one cell of its face, in Ti₃Al, Ti₃Al at 2.3 Å", "SrPd₅ ends, before relaxing and in one cell of its face, in Pd, SrPd₄ at 1.1 Å, Pd at 2.3 Å"], "other_endings": ["in the same DFT with SrPd₅ ending in SrPd₄, Pd at 1.1 Å, SrPd₄ at 2.3 Å, which ranks 0.21 J/m² behind: contact potential −0.25 eV and work of separation 4.01 J/m², with a bare work function of 4.10 eV for SrPd₅ and Pd–Ti nearest across (its joined cell's furthest atom, of Pd, moved 1.21 Å; less sure, for a rearranged joined cell)"], "bonding": "shortest distance across 2.43 Å (Pd–Al, the film's atom first); contacts within 1.17 times their covalent radii and 0.7 Å of both atoms' shortest: Pd–Al 7.0 per nm² at 2.43–2.80 Å, Pd–Ti 27.3 per nm² at 2.45–3.24 Å, Sr–Ti 1.4 per nm² at 3.15 Å, Sr–Al 0.7 per nm² at 3.16 Å", "structure": {"cell_A": [[0.0, 9.943, 0.0], [-14.351, -4.971, 0.0], [0.0, 0.0, 38.4]], "symbols": "Ti Ti Ti Al Ti Ti Ti Al Ti Ti Ti Al Ti Ti Ti Al Ti Ti Ti Al Ti Ti Ti Al Ti Ti Ti Al Ti Ti Ti Al Ti Ti Ti Al Ti Ti Ti Al Ti Ti Ti Al Ti Ti Ti Al Ti Ti Ti Al Ti Ti Ti Al Ti Ti Ti Al Ti Ti Ti Al Ti Ti Ti Al Ti Ti Ti Al Ti Ti Ti Al Ti Ti Ti Al Ti Ti Ti Al Ti Ti Ti Al Ti Ti Ti Al Ti Ti Ti Al Ti Ti Ti Al Sr Pd Pd Pd Pd Pd Sr Pd Pd Pd Pd Pd Sr Pd Pd Pd Pd Pd Sr Pd Pd Pd Pd Pd Sr Pd Pd Pd Pd Pd Sr Pd Pd Pd Pd Pd Sr Pd Pd Pd Pd Pd Sr Pd Pd Pd Pd Pd Sr Pd Pd Pd Pd Pd Sr Pd Pd Pd Pd Pd Sr Pd Pd Pd Pd Pd Sr Pd Pd Pd Pd Pd Sr Pd Pd Pd Pd Pd Sr Pd Pd Pd Pd Pd Sr Pd Pd Pd Pd Pd Sr Pd Pd Pd Pd Pd Sr Pd Pd Pd Pd Pd Sr Pd Pd Pd Pd Pd", "substrate_atoms": 100, "positions_from_the_learned_potential_A": [[-9.96, 0.87, 7.73], [-8.61, 3.21, 7.73], [-7.27, 0.88, 7.73], [-11.48, 3.31, 7.63], [-10.07, 4.13, 9.96], [-11.48, 1.68, 9.96], [-12.89, 4.13, 9.96], [-8.61, 1.66, 10.01], [-10.02, 0.85, 12.3], [-8.61, 3.28, 12.3], [-7.21, 0.85, 12.3], [-11.48, 3.31, 12.3], [-10.06, 4.14, 14.6], [-11.44, 1.69, 14.6], [-12.86, 4.1, 14.57], [-8.61, 1.67, 14.64], [-10.04, 0.87, 17.12], [-8.54, 3.35, 16.88], [-7.2, 0.86, 16.87], [-11.42, 3.31, 16.87], [-4.22, 0.87, 7.73], [-2.87, 3.21, 7.73], [-1.53, 0.88, 7.73], [-5.74, 3.31, 7.63], [-4.32, 4.13, 9.96], [-5.74, 1.68, 9.96], [-7.15, 4.13, 9.96], [-2.87, 1.66, 10.01], [-4.28, 0.85, 12.3], [-2.87, 3.28, 12.3], [-1.46, 0.85, 12.3], [-5.74, 3.31, 12.3], [-4.33, 4.12, 14.54], [-5.74, 1.69, 14.59], [-7.14, 4.16, 14.62], [-2.86, 1.65, 14.62], [-4.26, 0.81, 16.84], [-2.89, 3.38, 16.78], [-1.41, 0.97, 17.43], [-5.67, 3.33, 16.8], [-7.09, 5.85, 7.73], [-5.74, -1.76, 7.73], [-4.4, 5.85, 7.73], [-8.61, -1.66, 7.63], [-7.2, -0.84, 9.96], [-8.61, 6.66, 9.96], [-10.02, -0.84, 9.96], [-5.74, 6.63, 10.01], [-7.15, 5.82, 12.3], [-5.74, -1.69, 12.3], [-4.34, 5.82, 12.3], [-8.61, -1.66, 12.3], [-7.22, -0.83, 14.61], [-8.58, 6.68, 14.65], [-10.05, -0.81, 14.67], [-5.76, 6.63, 14.62], [-7.12, 5.84, 17.08], [-5.8, -1.67, 16.84], [-4.33, 5.84, 16.85], [-8.68, -1.61, 16.94], [-12.83, -4.1, 7.73], [-11.48, -1.76, 7.73], [-10.14, 5.85, 7.73], [-0.0, 3.31, 7.63], [-12.94, -0.84, 9.96], [-14.35, -3.29, 9.96], [-1.41, 4.13, 9.96], [-11.48, -3.31, 10.01], [-12.89, -4.13, 12.3], [-11.48, -1.69, 12.3], [-10.08, 5.82, 12.3], [-0.0, 3.31, 12.3], [-12.95, -0.87, 14.57], [-0.03, 1.67, 14.62], [-1.41, 4.17, 14.55], [-11.47, -3.3, 14.59], [-12.92, -4.19, 16.79], [-11.6, -1.67, 16.83], [-10.04, 5.81, 16.84], [-14.33, -1.64, 16.78], [-1.35, 5.85, 7.73], [-0.0, 8.18, 7.73], [-13.01, 0.88, 7.73], [-2.87, 8.28, 7.63], [-1.45, 9.1, 9.96], [-2.87, 6.66, 9.96], [-4.28, -0.84, 9.96], [-14.35, 1.66, 10.01], [-1.41, 5.82, 12.3], [-0.0, 8.25, 12.3], [-12.95, 0.85, 12.3], [-2.87, 8.29, 12.3], [-1.47, 9.15, 14.65], [-2.84, 6.68, 14.61], [-4.3, -0.87, 14.57], [-14.35, 1.67, 14.56], [-1.37, 5.74, 16.79], [-14.33, 3.25, 16.82], [-12.88, 0.86, 16.79], [-2.85, 8.24, 16.86], [-10.97, -0.36, 30.65], [-12.4, 4.25, 30.67], [-9.53, 4.25, 30.67], [-8.6, 6.81, 30.77], [-13.33, -3.13, 30.77], [-10.97, -3.71, 29.6], [-10.97, 3.1, 28.32], [-12.58, -1.91, 28.5], [-9.35, -1.91, 28.5], [-13.35, -4.41, 28.45], [-8.58, 5.53, 28.45], [-10.97, -0.15, 27.31], [-10.97, -3.3, 26.15], [-7.77, 6.64, 26.15], [-14.17, -3.3, 26.15], [-8.57, 4.15, 26.15], [-13.36, 4.15, 26.15], [-10.97, 3.47, 24.99], [-10.97, 0.31, 23.84], [-12.55, 5.28, 23.84], [-9.38, 5.28, 23.84], [-8.57, -2.18, 23.84], [-13.36, -2.18, 23.84], [-10.93, -2.81, 22.7], [-11.05, 3.76, 21.69], [-12.62, -1.04, 21.51], [-9.25, -0.84, 21.67], [-13.21, -3.62, 21.44], [-8.43, 6.6, 21.46], [-10.97, 0.6, 20.1], [-10.58, -2.37, 19.75], [-7.39, -2.29, 18.97], [-13.46, -2.87, 18.87], [-8.63, 5.15, 19.05], [-14.23, 4.52, 18.95], [-11.51, 4.92, 18.81], [-1.4, -0.36, 30.65], [-2.83, 4.25, 30.67], [-14.31, -0.72, 30.67], [-13.38, 1.84, 30.77], [-3.76, 6.81, 30.77], [-1.4, 6.23, 29.6], [-1.4, 3.1, 28.32], [-3.02, 8.03, 28.5], [-14.13, 3.06, 28.5], [-3.78, 5.53, 28.45], [-13.37, 0.56, 28.45], [-1.4, -0.15, 27.31], [-1.4, 6.64, 26.15], [-12.55, 1.67, 26.15], [-4.6, 6.64, 26.15], [-13.36, -0.82, 26.15], [-3.79, 4.15, 26.15], [-1.4, 3.47, 24.99], [-1.4, 0.31, 23.84], [-2.99, 5.28, 23.84], [-14.17, 0.31, 23.84], [-13.36, 2.79, 23.84], [-3.79, 7.77, 23.84], [-1.4, 7.07, 22.75], [-1.39, 3.72, 21.82], [-2.85, 8.94, 21.55], [-14.3, 3.96, 21.53], [-3.85, 6.45, 21.47], [-13.28, 1.46, 21.45], [-1.39, 1.16, 20.37], [-1.41, 6.81, 19.78], [-12.65, 2.37, 18.87], [-4.5, 7.35, 18.88], [-13.32, -0.23, 18.96], [-3.8, 4.75, 19.01], [-1.38, 3.55, 18.81], [-6.18, 4.61, 30.65], [-7.62, -0.72, 30.67], [-4.74, -0.72, 30.67], [-3.81, 1.84, 30.77], [-8.55, 1.84, 30.77], [-6.18, 1.26, 29.6], [-6.19, -1.87, 28.32], [-7.8, 3.06, 28.5], [-4.57, 3.06, 28.5], [-8.56, 0.56, 28.45], [-3.8, 0.56, 28.45], [-6.18, 4.82, 27.31], [-6.18, 1.67, 26.15], [-2.99, 1.67, 26.15], [-9.38, 1.67, 26.15], [-3.79, -0.82, 26.15], [-8.57, -0.82, 26.15], [-6.18, -1.5, 24.99], [-6.18, 5.28, 23.84], [-7.77, 0.31, 23.84], [-4.6, 0.31, 23.84], [-3.79, 2.79, 23.84], [-8.57, 2.79, 23.84], [-6.22, 2.17, 22.71], [-6.11, -1.22, 21.71], [-7.93, 4.13, 21.65], [-4.51, 3.94, 21.54], [-8.7, 1.62, 21.43], [-3.92, 1.37, 21.47], [-6.16, 5.64, 20.19], [-6.51, 2.65, 19.73], [-3.64, 2.09, 18.92], [-9.74, 2.7, 19.0], [-2.91, -0.46, 18.94], [-8.48, 0.17, 19.04], [-5.62, -0.04, 18.87]], "relaxed_positions_A": [[-9.96, 0.87, 7.73], [-8.61, 3.21, 7.73], [-7.27, 0.88, 7.73], [-11.48, 3.31, 7.63], [-10.07, 4.13, 9.96], [-11.48, 1.68, 9.96], [-12.89, 4.13, 9.96], [-8.61, 1.66, 10.01], [-10.02, 0.85, 12.3], [-8.61, 3.28, 12.3], [-7.21, 0.85, 12.3], [-11.48, 3.31, 12.3], [-10.07, 4.15, 14.62], [-11.44, 1.69, 14.63], [-12.87, 4.09, 14.59], [-8.61, 1.66, 14.64], [-10.02, 0.89, 17.1], [-8.56, 3.34, 16.9], [-7.2, 0.86, 16.91], [-11.45, 3.3, 16.88], [-4.22, 0.87, 7.73], [-2.87, 3.21, 7.73], [-1.53, 0.88, 7.73], [-5.74, 3.31, 7.63], [-4.32, 4.13, 9.96], [-5.74, 1.68, 9.96], [-7.15, 4.13, 9.96], [-2.87, 1.66, 10.01], [-4.28, 0.85, 12.3], [-2.87, 3.28, 12.3], [-1.46, 0.85, 12.3], [-5.74, 3.31, 12.3], [-4.33, 4.13, 14.56], [-5.75, 1.69, 14.61], [-7.14, 4.17, 14.62], [-2.85, 1.65, 14.61], [-4.24, 0.85, 16.84], [-2.89, 3.36, 16.77], [-1.43, 0.96, 17.25], [-5.69, 3.32, 16.79], [-7.09, 5.85, 7.73], [-5.74, -1.76, 7.73], [-4.4, 5.85, 7.73], [-8.61, -1.66, 7.63], [-7.2, -0.84, 9.96], [-8.61, 6.66, 9.96], [-10.02, -0.84, 9.96], [-5.74, 6.63, 10.01], [-7.15, 5.82, 12.3], [-5.74, -1.69, 12.3], [-4.34, 5.82, 12.3], [-8.61, -1.66, 12.3], [-7.21, -0.84, 14.63], [-8.58, 6.66, 14.68], [-10.05, -0.82, 14.68], [-5.75, 6.63, 14.62], [-7.11, 5.84, 17.07], [-5.78, -1.66, 16.87], [-4.34, 5.84, 16.88], [-8.67, -1.61, 16.93], [-12.83, -4.1, 7.73], [-11.48, -1.76, 7.73], [-10.14, 5.85, 7.73], [-0.0, 3.31, 7.63], [-12.94, -0.84, 9.96], [-14.35, -3.29, 9.96], [-1.41, 4.13, 9.96], [-11.48, -3.31, 10.01], [-12.89, -4.13, 12.3], [-11.48, -1.69, 12.3], [-10.08, 5.82, 12.3], [0.0, 3.31, 12.3], [-12.92, -0.88, 14.57], [-0.05, 1.67, 14.61], [-1.39, 4.17, 14.57], [-11.46, -3.3, 14.6], [-12.92, -4.15, 16.78], [-11.59, -1.68, 16.88], [-10.05, 5.82, 16.89], [-14.31, -1.63, 16.77], [-1.35, 5.85, 7.73], [-0.0, 8.18, 7.73], [-13.01, 0.88, 7.73], [-2.87, 8.28, 7.63], [-1.45, 9.1, 9.96], [-2.87, 6.66, 9.96], [-4.28, -0.84, 9.96], [-14.35, 1.66, 10.01], [-1.41, 5.82, 12.3], [0.0, 8.25, 12.3], [-12.95, 0.85, 12.3], [-2.87, 8.29, 12.3], [-1.47, 9.16, 14.64], [-2.84, 6.65, 14.64], [-4.32, -0.88, 14.6], [-14.36, 1.66, 14.57], [-1.39, 5.73, 16.86], [-14.35, 3.26, 16.83], [-12.92, 0.86, 16.78], [-2.88, 8.26, 16.84], [-10.97, -0.37, 30.67], [-12.4, 4.24, 30.69], [-9.53, 4.25, 30.69], [-8.6, 6.8, 30.79], [-13.33, -3.14, 30.79], [-10.97, -3.72, 29.62], [-10.97, 3.1, 28.34], [-12.58, -1.92, 28.52], [-9.35, -1.92, 28.52], [-13.35, -4.42, 28.47], [-8.59, 5.53, 28.47], [-10.97, -0.15, 27.33], [-10.97, -3.31, 26.17], [-7.77, 6.63, 26.17], [-14.17, -3.31, 26.17], [-8.58, 4.15, 26.17], [-13.36, 4.15, 26.17], [-10.97, 3.47, 25.01], [-10.97, 0.3, 23.86], [-12.55, 5.27, 23.86], [-9.38, 5.27, 23.86], [-8.58, -2.18, 23.86], [-13.36, -2.18, 23.86], [-10.93, -2.81, 22.74], [-11.05, 3.76, 21.72], [-12.62, -1.03, 21.55], [-9.24, -0.82, 21.7], [-13.16, -3.63, 21.4], [-8.42, 6.61, 21.46], [-10.97, 0.61, 20.13], [-10.57, -2.36, 19.79], [-7.4, -2.28, 18.97], [-13.46, -2.85, 18.86], [-8.66, 5.15, 19.06], [-14.22, 4.55, 18.92], [-11.52, 4.93, 18.85], [-1.4, -0.37, 30.67], [-2.84, 4.24, 30.69], [-14.31, -0.72, 30.69], [-13.38, 1.83, 30.79], [-3.76, 6.81, 30.79], [-1.4, 6.22, 29.62], [-1.4, 3.1, 28.34], [-3.02, 8.02, 28.52], [-14.13, 3.05, 28.52], [-3.78, 5.52, 28.47], [-13.37, 0.55, 28.47], [-1.4, -0.15, 27.33], [-1.4, 6.63, 26.17], [-12.55, 1.66, 26.17], [-4.6, 6.63, 26.17], [-13.36, -0.82, 26.17], [-3.79, 4.15, 26.17], [-1.4, 3.47, 25.01], [-1.4, 0.3, 23.86], [-2.99, 5.27, 23.86], [-14.17, 0.3, 23.86], [-13.36, 2.79, 23.86], [-3.79, 7.76, 23.86], [-1.4, 7.07, 22.77], [-1.41, 3.72, 21.83], [-2.85, 8.95, 21.56], [-14.3, 3.98, 21.56], [-3.85, 6.44, 21.48], [-13.31, 1.46, 21.45], [-1.39, 1.17, 20.39], [-1.41, 6.86, 19.8], [-12.67, 2.37, 18.89], [-4.47, 7.37, 18.93], [-13.31, -0.21, 18.95], [-3.79, 4.76, 19.03], [-1.38, 3.55, 18.78], [-6.19, 4.6, 30.67], [-7.62, -0.73, 30.69], [-4.74, -0.72, 30.69], [-3.81, 1.83, 30.79], [-8.55, 1.84, 30.79], [-6.18, 1.25, 29.62], [-6.19, -1.88, 28.34], [-7.8, 3.05, 28.52], [-4.57, 3.05, 28.52], [-8.56, 0.55, 28.47], [-3.8, 0.55, 28.47], [-6.18, 4.82, 27.33], [-6.18, 1.66, 26.17], [-2.99, 1.66, 26.17], [-9.38, 1.66, 26.17], [-3.79, -0.82, 26.17], [-8.57, -0.82, 26.17], [-6.18, -1.51, 25.01], [-6.18, 5.27, 23.86], [-7.77, 0.3, 23.86], [-4.6, 0.3, 23.86], [-3.79, 2.79, 23.86], [-8.57, 2.79, 23.86], [-6.23, 2.15, 22.74], [-6.1, -1.23, 21.72], [-7.88, 4.15, 21.7], [-4.54, 3.95, 21.58], [-8.73, 1.66, 21.43], [-3.95, 1.35, 21.46], [-6.17, 5.64, 20.16], [-6.52, 2.65, 19.76], [-3.64, 2.12, 18.94], [-9.77, 2.69, 19.0], [-2.88, -0.43, 18.92], [-8.48, 0.2, 19.07], [-5.61, -0.02, 18.88]], "largest_force_eV_per_A": 0.047}, "run_times": ["structure search with the learned potential PET-MAD and D3 (208 atoms): 330 s on 16 vCPUs (Intel Xeon).", "r²SCAN+rVV10 relaxation of a slab in our DFT code, 5 runs (100 to 208 atoms): 208 to 1,540 s each on 16 vCPUs (Intel Xeon).", "r²SCAN+rVV10 single point of a slab in our DFT code, 2 runs (208 atoms): 404 to 664 s each on 60 vCPUs (Intel Xeon).", "r²SCAN+rVV10 single point of a slab in our DFT code, 3 runs (100 to 108 atoms): 230 to 441 s each on 16 vCPUs (Intel Xeon)."]}